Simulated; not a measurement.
{"formula": "NiSi", "space_group": "Pnma", "property": "pair of antisites", "of": {"defect": "Ni and Si on each other's sites", "charge": 0}, "method": {"name": "r²SCAN supercell, relaxed in a fixed cell", "program": "dft", "known_error": "It wasn't checked against measurement; in seven tests a larger cell changed it by up to 0.34 eV, and may change it by more where the two atoms aren't neighbours or leave their sites."}, "notes": ["Two nearby atoms of unlike elements, from among Ni and Si, were exchanged in a supercell of 64 atoms that repeats every 10.1 Å, and all atoms were relaxed in the fixed cell."], "caution": "The crystal's structure or ground state is in some doubt; see the notes after the results.", "structure": {"cell": {"a": 5.105, "b": 3.353, "c": 5.559}, "sites": [["Ni", "4c", 0.0079, 0.25, 0.1888], ["Si", "4c", 0.1787, 0.25, 0.584]], "relaxed_in": "r²SCAN", "starting_structure": "a measured one from the Crystallography Open Database"}, "values": {"energy_to_exchange_two_nearby_atoms_eV": 2.69}, "ground_state": {"method": "r²SCAN", "program": "dft", "energy_above_hull_meV_per_atom": 0, "magnetic_order": "none"}, "notes_on_the_results": {"notes": ["The cheapest pair is Ni–Si (2.26 Å), whose exchange takes 2.69 eV.", "The mean distance to the atoms that were nearest to each site goes from 2.34 to 2.46 Å with Si on Ni's site and from 2.34 to 2.42 Å with Ni on Si's site.", "A learned potential (PET-OMat) gave DFT its first guesses, and found no other low minimum by pushing the atoms around this pair, leaving aside any in which it goes back. Also relaxed: Ni–Si (2.36 Å), 0.50 eV higher; Ni–Si (2.39 Å), 0.52 eV higher; Ni–Si (2.31 Å), 0.53 eV higher.", "The remaining notes are on the crystal's structure and ground state.", "Learned potentials relaxed some other structures of this formula and put them higher, and DFT didn't calculate them, so one may still be lower."]}, "run_times": {"this_property": ["The learned potential PET-OMat, relaxations of a supercell with an antisite pair (64 atoms, 4 defect positions): 26 s on 16 vCPUs (Intel Xeon).", "r²SCAN relaxation in a fixed cell, 5 runs (64 atoms, 3×3×3 k-mesh): from 3.7 min to 10 min (both of those: 4 steps) on 16 vCPUs (AMD EPYC), summing to 29 min.", "r²SCAN single point, 10 runs: from 6 s (8 atoms, 1,536 k-points) to 7.0 min (64 atoms, 192 k-points) on 16 vCPUs (AMD EPYC), summing to 48 min.", "r²SCAN single point (8 atoms, 216 k-points): 5 s on 4 vCPUs (AMD EPYC).", "Together these used 21 vCPU-hours.", "Its runs, timed or not, include those on the perfect crystal."]}}